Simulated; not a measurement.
{"formula": "Mg2Pb", "space_group": "Fm-3m", "property": "sound speeds, the Debye temperature, and rough estimates of the thermal conductivity", "method": {"name": "Christoffel's equation for sound, starting from the crystal as relaxed in LDA", "program": "dft", "run_in": "LDA", "by_quantity": ["Debye temperature, longitudinal speed of sound, transverse speed of sound: LDA, from the elastic constants"], "in_general": "The elastic constants, from strained cells in the ground state's own method, give the speeds and the Debye temperature. Cahill's model gives the conductivity of a glass, and Slack's formula a rough one for the crystal, with no scattering calculated and the anharmonicity guessed from Poisson's ratio. In our test on 51 measured crystals, with r²SCAN's elastic constants, Slack's was typically off by a factor of 2.6, either way. The ground state's own program gives the stresses. Our own scripts fit the elastic constants to them, and apply the published formulas."}, "structure": {"cell": {"a": 6.748}, "sites": [["Mg", "8c", 0.25, 0.25, 0.25], ["Pb", "4a", 0, 0, 0]], "relaxed_in": "LDA", "starting_structure": "a measured one from the Crystallography Open Database"}, "values": {"longitudinal_sound_speed_of_a_polycrystal_in_km/s": 3.79, "shear_sound_speed_of_a_polycrystal_in_km/s": 2.24, "Debye_mean_of_the_sound_speeds_in_km/s": 2.47, "highest_sound_speed_in_any_direction_in_km/s": 3.9, "lowest_sound_speed_in_any_direction_in_km/s": 2.05, "acoustic_impedance_of_a_polycrystal_in_MRayl": 20.9, "Debye_temperature_from_the_elastic_constants_in_K": 250, "least_lattice_thermal_conductivity_at_300_K_by_Cahill's_model_in_W/(m_K)": 0.51, "lattice_thermal_conductivity_at_300_K_by_Slack's_formula_in_W/(m_K)": null}, "notes_on_the_results": {"notes": ["Sound, from the elastic constants by the DFT code's LDA: in a polycrystal 3.79 km/s lengthwise and 2.24 in shear, from a bulk modulus of 42.4 GPa, a shear modulus of 27.7 GPa and a density of 5.53 g/cm³. Its acoustic impedance is 20.9 MRayl.", "The three waves' speeds in km/s are 3.64, 2.37 and 2.37 along a. Over all directions they range from 2.05 to 3.90.", "Debye temperature: 250 K, from a mean speed of 2.47 km/s, which is over the single crystal's directions and weights the slowest waves most.", "Cahill's model gives 0.51 W/(m K) at 300 K for the conductivity that its lattice would have as a glass, which is roughly the least that it could have.", "In LDA it is a metal, whose electrons carry and scatter heat, so Slack's estimate is left out."]}, "run_times": {"this_calculation": ["LDA relaxation in a fixed cell for the elastic constants, 2 runs (3 atoms, 16×16×16 k-mesh, 3 steps): 29 to 38 s each on 16 vCPUs (Intel Xeon)."]}}